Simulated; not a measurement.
{"formula": "Nb2O5", "space_group": "C2/m", "property": "spin–orbit splittings at the band edges", "method": {"name": "r²SCAN with spin–orbit coupling", "program": "dft", "known_error": "In our tests on 11 semiconductors with no atom heavier than tellurium, r²SCAN's split-off energies were typically 5% under the measured ones (in Carrier and Wei, arXiv:cond-mat/0403409), while its gaps are usually too narrow, and its spin splittings have had only one test against measurement (Sakano et al., arXiv:1205.3005)."}, "notes": ["The bands, and so the gap, were made self-consistent with spin–orbit coupling, with no atom moved.", "The crystal has an inversion, which with time reversal keeps every level twofold, so no band's spins are split.", "Coordinates of k are in the reciprocal axes of the conventional cell.", "The remaining notes are on the crystal's structure and ground state.", "The gap in r²SCAN is typically 20 to 30% too narrow, by our tests."], "caution": "The crystal's structure or ground state is in some doubt; see the notes after the results.", "structure": {"cell": {"a": 12.895, "b": 3.824, "c": 3.983, "beta": 90.7}, "sites": [["Nb", "4i", 0.1464, 0, 0.0665], ["O", "2a", 0, 0, 0], ["O", "4i", 0.1488, 0, 0.5121], ["O", "4i", 0.3152, 0, 0.996]], "relaxed_in": "r²SCAN", "starting_structure": "a calculated one from the Materials Project"}, "values": {"r²SCAN_gap_without_the_coupling_eV": 2.73, "r²SCAN_gap_with_the_coupling_eV": 2.73, "valence_top_at": "zone-boundary point k = (0.5, 0.5, −0.5)", "conduction_bottom_at": "zone-boundary point k = (1, 0, 0)", "valence_spin_splitting_meV": 0, "valence_spin_splitting_coefficient_α_eV_Å": 0, "conduction_spin_splitting_meV": 0, "conduction_spin_splitting_coefficient_α_eV_Å": 0}, "measured": ["Measured on Nb2O5 (phase not stated): band gap 3.48 eV.", "Measured on Nb2O5 (phase not stated): band gap 3.4 eV (approximate).", "Measured on Nb2O5 (phase not stated): band gap 3.4 eV (n-type)."], "ground_state": {"method": "r²SCAN", "program": "dft", "energy_above_hull_meV_per_atom": 8, "magnetic_order": "none"}, "notes_on_the_results": {"notes": ["Without the coupling, neither edge is a threefold level that lies clear of the other bands, so no split-off energy is given.", "The remaining notes are on the crystal's structure and ground state.", "The crystal lies 8 meV per atom above another structure of this formula, a measured one (COD 1528678) in space group C2/c."]}, "run_times": {"this_property": ["r²SCAN+SOC single point with band energies (7 atoms, 100 k-points, with a search for the band edges): 44 s on 16 vCPUs (AMD EPYC)."]}}